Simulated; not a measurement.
{"formula": "Ca2MnTa2O8", "space_group": "C2/c", "property": "phonon spectrum", "method": {"name": "harmonic phonons by finite displacements in r²SCAN+U", "program": "The DFT code for the forces and phonopy 4.13 for the interpolation, with our own scripts for the force constants and sums", "known_error": "In our tests of r²SCAN on magnetic insulators, mostly with a U, the highest optical frequency at Γ, without any longitudinal shift, was typically 1% from the measured one and at worst 35% (17 crystals), and the entropy, which lacks the spins' part, up to 22% too low (4)."}, "notes": ["The force constants are from frozen waves at 8 distinct wavevectors, on a superlattice that is at least 10 Å across.", "Its magnetic state has less symmetry than its space group, as has any distortion that comes with it, which can split modes, and where it makes two kinds of one named point, the softer is listed.", "The LO–TO splitting is from Born charges and ε∞ found by perturbation theory with PBEsol+U, on the crystal as relaxed in PBEsol+U, with a U of 3.9 eV on Mn, so the longitudinal modes and the highest frequency are less sure than the rest.", "The optical frequencies at Γ are without the shift of the longitudinal modes.", "The sums over the modes are given whether or not the crystal survives to each temperature, and leave out anharmonicity, thermal expansion and the spins' part.", "An instability between the calculated wavevectors could be missed, as could a weak one to a uniform strain.", "The Debye temperature is that of a Debye spectrum with the same mean frequency, and can lie far from the usual one, which rests on the sound waves.", "The dispersion's lines are in the reciprocal axes of the conventional cell, and run from Γ up to the wave that doubles the primitive cell. A point with * is interpolated, which is least sure for the lowest branches, and can make a real mode imaginary. At ζ = 0 the longitudinal modes have their shift for that direction. The moments make some equivalent directions unlike. Each line is only one of those, and its indices don't say which.", "Wavevectors q are in the reciprocal axes of the conventional cell.", "The values leave out spin–orbit coupling.", "The remaining notes are on the crystal's structure and ground state.", "In our tests on oxides of divalent Mn or Ni, the gap in r²SCAN with a U was mostly too narrow, by up to 1.8 eV.", "r²SCAN+U can choose the wrong magnetic order, or give one to a crystal that really has none."], "values": {"has_imaginary_modes": false, "highest_frequency_cm-1": 816, "optical_frequencies_at_gamma_cm-1": [55, 78, 83, 89, 102, 109, 111, 116, 125, 129, 135, 139, 148, 153, 164, 165, 168, 172, 178, 189, 197, 198, 225, 227, 231, 234, 249, 251, 253, 263, 276, 284, 292, 295, 302, 311, 315, 317, 320, 326, 335, 341, 342, 365, 366, 380, 412, 424, 428, 438, 447, 449, 455, 469, 473, 481, 492, 506, 508, 525, 532, 547, 555, 600, 601, 606, 619, 652, 653, 659, 760, 772, 779, 788, 798], "highest_longitudinal_frequency_at_gamma_cm-1": 816, "frequencies_at_zone_boundary_cm-1": {"q = (1, 0, 0)": [37, 38, 45, 46, 77, 78, 83, 90, 115, 115, 117, 127, 134, 139, 148, 150, 157, 159, 165, 168, 177, 189, 192, 199, 206, 209, 230, 237, 243, 255, 256, 263, 266, 274, 275, 294, 297, 310, 317, 317, 319, 322, 329, 332, 342, 351, 357, 365, 391, 412, 425, 430, 447, 449, 453, 464, 466, 480, 490, 496, 501, 521, 527, 543, 548, 552, 593, 611, 612, 614, 646, 665, 758, 770, 770, 780, 782, 801], "q = (1/2, 1/2, 1/2)": [47, 51, 67, 72, 87, 93, 94, 100, 110, 111, 119, 124, 126, 132, 135, 136, 151, 160, 169, 174, 179, 180, 186, 196, 198, 205, 214, 215, 236, 236, 250, 251, 258, 269, 270, 271, 299, 302, 303, 308, 314, 319, 339, 341, 351, 353, 377, 379, 388, 391, 418, 421, 434, 436, 475, 477, 484, 495, 499, 507, 516, 520, 532, 543, 554, 572, 613, 615, 633, 639, 656, 668, 701, 701, 780, 787, 798, 802], "q = (1/2, 1/2, 0)": [55, 58, 66, 69, 76, 89, 98, 103, 109, 127, 127, 129, 135, 137, 146, 148, 150, 158, 159, 163, 166, 177, 199, 206, 211, 214, 221, 235, 243, 252, 255, 256, 270, 273, 279, 293, 297, 304, 306, 316, 316, 329, 333, 351, 355, 357, 369, 370, 375, 379, 408, 409, 437, 452, 455, 463, 470, 480, 496, 498, 512, 513, 530, 535, 580, 590, 601, 602, 612, 643, 649, 658, 680, 741, 775, 800, 808, 810], "q = (1, 0, 1/2)": [61, 61, 75, 75, 91, 91, 96, 96, 107, 107, 118, 118, 123, 123, 131, 131, 145, 145, 160, 160, 177, 177, 178, 178, 190, 190, 218, 218, 227, 227, 252, 252, 271, 271, 287, 287, 292, 292, 311, 311, 334, 334, 346, 346, 360, 360, 380, 380, 389, 389, 419, 419, 433, 433, 472, 472, 475, 475, 505, 505, 524, 524, 537, 537, 583, 583, 613, 613, 630, 630, 654, 654, 713, 713, 783, 783, 791, 791], "q = (0, 0, 1/2)": [67, 67, 78, 78, 86, 86, 98, 98, 109, 109, 120, 120, 122, 122, 133, 133, 148, 148, 158, 158, 176, 176, 185, 185, 188, 188, 206, 206, 223, 223, 256, 256, 268, 268, 287, 287, 302, 302, 309, 309, 329, 329, 350, 350, 367, 367, 374, 374, 389, 389, 424, 424, 431, 431, 467, 467, 478, 478, 506, 506, 526, 526, 537, 537, 583, 583, 602, 602, 624, 624, 683, 683, 703, 703, 780, 780, 793, 793]}, "dispersion_cm-1": {"(ζ, 0, 0)": {"ζ = 0": [0, 0, 0, 55, 78, 83, 89, 106, 109, 111, 116, 125, 135, 139, 144, 153, 161, 165, 168, 172, 178, 187, 189, 197, 205, 225, 230, 231, 234, 251, 253, 263, 263, 276, 284, 292, 295, 303, 315, 317, 320, 326, 335, 338, 341, 342, 365, 366, 380, 412, 424, 438, 447, 449, 455, 463, 469, 481, 490, 492, 506, 508, 525, 540, 547, 555, 600, 606, 610, 619, 652, 659, 756, 760, 772, 779, 788, 798], "ζ = 1/2*": [19, 23, 43, 51, 66, 79, 90, 103, 112, 113, 116, 126, 134, 137, 148, 151, 161, 162, 164, 169, 176, 189, 192, 195, 207, 218, 224, 241, 245, 246, 251, 264, 264, 274, 280, 295, 296, 306, 316, 318, 319, 325, 331, 333, 340, 349, 362, 365, 385, 412, 424, 434, 447, 448, 454, 464, 467, 483, 485, 499, 501, 515, 526, 542, 548, 554, 596, 607, 612, 617, 648, 663, 757, 764, 771, 780, 785, 800], "ζ = 1": [37, 38, 45, 46, 77, 78, 83, 90, 115, 115, 117, 127, 134, 139, 148, 150, 157, 159, 165, 168, 177, 189, 192, 199, 206, 209, 230, 237, 243, 255, 256, 263, 266, 274, 275, 294, 297, 310, 317, 317, 319, 322, 329, 332, 342, 351, 357, 365, 391, 412, 425, 430, 447, 449, 453, 464, 466, 480, 490, 496, 501, 521, 527, 543, 548, 552, 593, 611, 612, 614, 646, 665, 758, 770, 770, 780, 782, 801]}, "(0, ζ, 0)": {"ζ = 0": [0, 0, 0, 55, 78, 84, 89, 102, 111, 115, 116, 125, 129, 135, 139, 148, 159, 164, 165, 168, 178, 185, 197, 198, 200, 225, 227, 231, 234, 249, 251, 253, 265, 283, 284, 292, 295, 302, 311, 315, 317, 320, 330, 335, 341, 359, 365, 371, 380, 412, 424, 428, 438, 447, 455, 468, 473, 481, 487, 492, 508, 523, 525, 532, 547, 600, 601, 602, 606, 643, 653, 659, 677, 760, 779, 787, 798, 816], "ζ = 1/2*": [54, 60, 66, 67, 76, 90, 99, 102, 109, 127, 129, 131, 132, 140, 140, 147, 151, 158, 160, 161, 169, 178, 199, 205, 211, 211, 227, 228, 249, 250, 257, 260, 266, 270, 281, 296, 297, 304, 305, 315, 316, 331, 332, 350, 356, 356, 366, 372, 374, 379, 408, 409, 437, 453, 455, 464, 467, 487, 487, 501, 512, 513, 531, 535, 580, 589, 601, 603, 612, 645, 650, 655, 680, 741, 776, 799, 807, 811], "ζ = 1": [37, 38, 45, 46, 77, 78, 83, 90, 115, 115, 117, 127, 134, 139, 148, 150, 157, 159, 165, 168, 177, 189, 192, 199, 206, 209, 230, 237, 243, 255, 256, 263, 266, 274, 275, 294, 297, 310, 317, 317, 319, 322, 329, 332, 342, 351, 357, 365, 391, 412, 425, 430, 447, 449, 453, 464, 466, 480, 490, 496, 501, 521, 527, 543, 548, 552, 593, 611, 612, 614, 646, 665, 758, 770, 770, 780, 782, 801]}, "(0, 0, ζ)": {"ζ = 0": [0, 0, 0, 55, 78, 83, 89, 103, 109, 111, 116, 125, 129, 135, 139, 148, 153, 164, 165, 168, 172, 178, 189, 197, 198, 225, 231, 234, 239, 249, 251, 253, 263, 276, 284, 292, 295, 304, 315, 317, 320, 326, 335, 341, 342, 365, 366, 367, 380, 412, 424, 438, 438, 449, 455, 463, 469, 481, 492, 506, 508, 525, 532, 547, 555, 582, 600, 606, 617, 619, 652, 659, 707, 760, 772, 779, 795, 798], "ζ = 1/4*": [42, 43, 68, 80, 85, 92, 92, 99, 104, 113, 119, 123, 123, 131, 136, 140, 144, 156, 163, 168, 168, 176, 179, 193, 194, 199, 205, 214, 225, 255, 258, 263, 268, 274, 275, 290, 294, 305, 315, 317, 318, 323, 339, 352, 354, 360, 363, 384, 389, 405, 425, 430, 433, 441, 456, 466, 475, 479, 499, 500, 518, 527, 534, 541, 566, 588, 600, 606, 616, 626, 659, 673, 701, 740, 774, 784, 786, 801], "ζ = 1/2": [67, 67, 78, 78, 86, 86, 98, 98, 109, 109, 120, 120, 122, 122, 133, 133, 148, 148, 158, 158, 176, 176, 185, 185, 188, 188, 206, 206, 223, 223, 256, 256, 268, 268, 287, 287, 302, 302, 309, 309, 329, 329, 350, 350, 367, 367, 374, 374, 389, 389, 424, 424, 431, 431, 467, 467, 478, 478, 506, 506, 526, 526, 537, 537, 583, 583, 602, 602, 624, 624, 683, 683, 703, 703, 780, 780, 793, 793]}}, "density_of_states": {"bin_width_cm-1": 50, "percent_of_modes": [1, 8, 12, 10, 7, 9, 9, 7, 5, 7, 6, 3, 5, 3, 1, 4, 1]}, "mean_frequency_cm-1": 345, "mean_frequency_by_element_cm-1": {"Ca": 236, "Mn": 165, "Ta": 177, "O": 437}, "debye_temperature_of_the_mean_frequency_K": 662, "widest_gap_cm-1": 0, "zero_point_energy_meV_per_atom": 64.2, "vibrational_free_energy_meV_per_atom": {"50 K": 64, "100 K": 62, "200 K": 52, "298 K": 34, "600 K": -57, "1000 K": -233}, "vibrational_entropy_J_per_K_mol_atoms": {"50 K": 1.7, "100 K": 5.6, "200 K": 13.9, "298 K": 20.9, "600 K": 36.0, "1000 K": 48.1}, "isochoric_heat_capacity_J_per_K_mol_atoms": {"50 K": 3.4, "100 K": 8.5, "200 K": 15.6, "298 K": 19.3, "600 K": 23.2, "1000 K": 24.3}, "isochoric_specific_heat_at_298_K_J_per_g_K": 0.402, "mean_on_site_force_constant_N_per_m": {"Ca": 166, "Mn": 106, "Ta": 554, "O": 215}, "rms_displacement_along_one_axis_at_298_K_Å": {"Ca": 0.102, "Mn": 0.093, "Ta": 0.07, "O": 0.095}, "rms_displacement_along_one_axis_at_0_K_Å": {"Ca": 0.05, "Mn": 0.047, "Ta": 0.029, "O": 0.058}, "rms_displacement_by_axis_at_298_K_Å": {"Ca": {"a": 0.125, "b": 0.084, "c": 0.09}, "Mn": {"a": 0.092, "b": 0.102, "c": 0.082}, "Ta": {"a": 0.075, "b": 0.073, "c": 0.061}, "O": {"a": 0.098, "b": 0.096, "c": 0.091}}}, "structure": {"cell": {"a": 18.979, "b": 6.353, "c": 5.442, "beta": 91.67}, "sites": [["Ca", "8f", 0.2093, 0.1742, 0.2446], ["Mn", "4e", 0, 0.1422, 0.25], ["Ta", "8f", 0.1136, 0.3528, 0.7529], ["O", "8f", 0.0586, 0.1519, 0.5898], ["O", "8f", 0.0717, 0.3785, 0.0847], ["O", "8f", 0.1829, 0.438, 0.4954], ["O", "8f", 0.1856, 0.155, 0.8429]], "relaxed_in": "r²SCAN+U (U = 1.7 eV on Mn)", "starting_structure": "a calculated one from the Materials Project"}, "ground_state": {"method": "r²SCAN+U", "program": "dft", "energy_above_hull_meV_per_atom": 78, "magnetic_order": "antiferromagnetic"}, "notes_on_the_results": {"notes": ["The zone's boundary is listed only where a wave doubles the cell. The softest mode there has 53% of its kinetic energy on Ta, 24% on O and 20% on Ca, and moves the atoms mostly along b.", "The spectrum has no gap wider than 6 cm⁻¹.", "The forces are those of its calculated antiferromagnetic order at 0 K."]}, "run_times": {"this_property": ["r²SCAN+U single point, 352 runs (spin-polarised): from 26 s (52 atoms, 32 k-points) to 4.2 min (104 atoms, 16 k-points) on 16 vCPUs, summing to 10 h.", "PBEsol+U single point, 2 runs (52 atoms, spin-polarised): 24 s (16 k-points) and 43 s (72 k-points) on 16 vCPUs (Intel Xeon).", "PBEsol+U relaxation (52 atoms, 16 k-points, spin-polarised, 7 steps): 69 s on 16 vCPUs (Intel Xeon).", "PBEsol+U single point with band energies, 2 runs (52 atoms, 72 k-points, spin-polarised): 2.4 min (bands at 45 k-points) and 4.7 min (bands at 82 k-points) on 16 vCPUs (Intel Xeon).", "PBEsol+U DFPT permittivity and Born charges with their ground state (52 atoms, 16 k-points, further k-points of its own for the field's response, spin-polarised): 2.5 min on 16 vCPUs (Intel Xeon).", "phonopy, phonon spectrum and thermal properties from given force constants (26 atoms): 40 s on 4 vCPUs (Intel Xeon).", "phonopy, phonon density of states from given force constants (26 atoms): 13 s on 4 vCPUs (Intel Xeon).", "phonopy, phonon dispersion from given force constants (26 atoms): 2 s on 4 vCPUs (Intel Xeon).", "Together these used 167 vCPU-hours."]}}